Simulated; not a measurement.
{"formula": "Nb14FePt", "space_group": "P4/mmm", "property": "magnetic moments under pressure", "method": {"name": "r²SCAN, from cells of slightly less and more volume with the shape and atoms relaxed, at 0 K", "program": "dft", "known_error": "In our tests of r²SCAN on three strongly magnetic metals, the net moment's fall with pressure was within 12% of the measured one in two of them, but three times too small in YFe₂, and in 29 crystals whose d ln m/d ln V was 1 or more, another meta-GGA found no magnetic order in half, and typically differed by a factor of two in the rest."}, "notes": ["The values leave out spin–orbit coupling.", "The remaining notes are on the crystal's structure and ground state.", "r²SCAN puts the magnetic metals Cr, Fe and Co too low in energy beside many of their compounds, so one that has been made can seem unstable, most of all where that element is among its competing phases.", "r²SCAN can give a metal moments that are too large, or that the real one lacks, and can choose the wrong order."], "values": {"log_moment_slope_with_log_volume": 2.66, "hydrostatic_bulk_modulus_GPa": 180}, "structure": {"cell": {"a": 6.514, "c": 6.541}, "sites": [["Nb", "1a", 0, 0, 0], ["Nb", "1c", 0.5, 0.5, 0], ["Nb", "2e", 0, 0.5, 0.5], ["Nb", "2f", 0, 0.5, 0], ["Nb", "8r", 0.2471, 0.2471, 0.2525], ["Fe", "1b", 0, 0, 0.5], ["Pt", "1d", 0.5, 0.5, 0.5]], "relaxed_in": "r²SCAN", "starting_structure": "a calculated one from the Alexandria database"}, "ground_state": {"method": "r²SCAN", "program": "dft", "energy_above_hull_meV_per_atom": 29, "magnetic_order": "ferromagnetic"}, "notes_on_the_results": {"notes": ["With 2% less and more volume (steps of 0.02 in ln V), and the shape and atoms relaxed, in the same magnetic order, the pressure changes by +3.75 and −3.47 GPa, which is a bulk modulus of 180 GPa. Each 1% of volume changes a by 0.33% and c by 0.34%.", "The integral of the spin density's size, which is 0.27 μB per atom, changes by −5.47% when squeezed and by +5.16% when stretched, so d ln m/d ln V is 2.66. The net moment changes by −0.067 and +0.061 μB per formula unit."]}, "run_times": {"this_property": ["r²SCAN relaxation in a fixed cell, 5 runs (16 atoms, 320 k-points, spin-polarised): from 13 s (1 step) to 91 s (2 steps) on 16 vCPUs, summing to 3.4 min."]}}